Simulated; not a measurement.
{"formula": "C5H6ClN3O", "space_group": "P2_1/c", "property": "orbital make-up of the electronic states", "method": {"name": "r²SCAN+rVV10, with Löwdin's projections of the states", "program": "our DFT code", "known_error": "In our tests on 61 crystals, our DFT code and VASP agreed within 0.05 eV on a centre and 1 point on a share nine times in ten, but another choice of orbitals often changes a share by 10 to 60% of itself, and typically moves a centre by 0.1 eV, or by 0.3 for an early metal's d and 0.7 for a metal's p."}, "notes": ["Our DFT code projects the states on free atoms' orbitals, made orthogonal by Löwdin's method, and our own script averages over energy, so counts and shares are approximate.", "A shell's centre is the mean energy of the middle 80% of its filled states, over all its element's atoms, and its marks are the means around their 10% and 90% points. Its count includes its share of the bonds, so a formally empty shell has one too.", "Energies are from the valence-band top, and states are counted down to −12 eV. A shell may have gaps between its marks, so its centre is a mean and needn't be a level. Weight in a distant band can pull a mark far out, and the centre too.", "The shares of the highest filled and the lowest empty state are means over any states that are degenerate with them. Those within 0.3 eV can differ, since a flatter band nearby can outweigh that state.", "The rest of the states lies in shells that aren't named, such as most elements' outer s, or in no orbital, as between the atoms.", "The remaining notes are on the crystal's structure and ground state.", "In a crystal of molecules, the gap in r²SCAN+rVV10 was typically 35 to 45% narrower than by G₀W₀ in our tests."], "caution": "Some of these results are doubtful; see the notes after them.", "structure": {"cell": {"a": 3.671, "b": 16.395, "c": 10.658, "beta": 95.04}, "sites": [["C", "4e", 0.0416, 0.1092, 0.2392], ["C", "4e", 0.1588, 0.1863, 0.2741], ["C", "4e", 0.1772, 0.1258, 0.0382], ["C", "4e", 0.2945, 0.2303, 0.1754], ["C", "4e", 0.4331, 0.6486, 0.8954], ["H", "4e", 0.1071, 0.0368, 0.9042], ["H", "4e", 0.158, 0.2113, 0.3679], ["H", "4e", 0.2536, 0.6861, 0.9473], ["H", "4e", 0.2941, 0.1299, 0.8564], ["H", "4e", 0.2853, 0.5982, 0.8483], ["H", "4e", 0.3441, 0.1255, 0.5398], ["O", "4e", 0.4237, 0.1949, 0.7037], ["N", "4e", 0.0461, 0.0769, 0.1262], ["N", "4e", 0.1823, 0.0959, 0.9221], ["N", "4e", 0.3021, 0.2026, 0.0596], ["Cl", "4e", 0.1235, 0.5454, 0.1473]], "relaxed_in": "r²SCAN+rVV10", "starting_structure": "a measured one from the Crystallography Open Database"}, "values": {"filled_shells": {"C 2p": {"electrons_per_atom": 2.4, "centre_eV": -5.95, "lower_mark_eV": -9.6, "upper_mark_eV": -1.9}, "H 1s": {"electrons_per_atom": 0.6, "centre_eV": -6.36, "lower_mark_eV": -10.0, "upper_mark_eV": -3.4}, "O 2p": {"electrons_per_atom": 4.1, "centre_eV": -5.03, "lower_mark_eV": -8.6, "upper_mark_eV": -1.7}, "N 2p": {"electrons_per_atom": 3.9, "centre_eV": -4.58, "lower_mark_eV": -10.4, "upper_mark_eV": -0.9}, "Cl 3p": {"electrons_per_atom": 5.1, "centre_eV": -3.63, "lower_mark_eV": -7.0, "upper_mark_eV": -2.1}}, "shares_within_0.3_eV_of_the_valence_band_top_percent": {"N 2p": 59, "C 2p": 37, "O 2p": 2, "Cl 3p": 1, "the rest": 1}, "shares_within_0.3_eV_of_the_conduction_band_bottom_percent": {"C 2p": 56, "N 2p": 28, "O 2p": 4, "Cl 3p": 3, "H 1s": 1, "the rest": 7}, "shares_of_the_highest_filled_state_percent": {"N 2p": 62, "C 2p": 35, "O 2p": 1, "Cl 3p": 1, "the rest": 1}, "shares_of_the_lowest_empty_state_percent": {"C 2p": 55, "N 2p": 30, "O 2p": 4, "Cl 3p": 3, "H 1s": 1, "the rest": 7}}, "ground_state": {"method": "r²SCAN+rVV10", "program": "our DFT code", "energy_above_hull_meV_per_atom": 252, "magnetic_order": "none"}, "notes_on_the_results": {"notes": ["What a shell has below the lowest energy that is counted, as in the 2s bands of N, O and F, is left out, so its count can be short. That limit may run through a band here, so the marks and centres of N 2p may depend on it."]}, "run_times": {"this_property": ["Our DFT code, r²SCAN+rVV10 single point with density of states (64 atoms, 63 k-points, 360-point k-mesh for the density of states): 2.7 min on 16 vCPUs (Intel Xeon)."]}}